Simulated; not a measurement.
{"formula": "Ta2Ir2In", "space_group": "P4/mbm", "property": "electric field gradients and quadrupole couplings", "method": {"name": "r²SCAN", "program": "dft", "known_error": "These runs use's own PAW data, which differ from the ground state's."}, "notes": ["The gradients are for atoms at rest. Vzz is the tensor's principal value of largest size. A coupling is the size of eQVzz/h, for the isotope's tabulated quadrupole moment Q (Stone, IAEA, INDC(NDS)-0833, 2021).", "Spin–orbit coupling is left out, which can move the gradients at and beside Ta, Ir and In. In our tests it moved some heavy elements' by next to nothing, and Bi's in Bi₂Se₃ by over half."], "caution": "Some of these results are doubtful; see the notes after them.", "values": {"sites": {"Ta": {"Vzz_1e21_V_per_m2": 37.8, "asymmetry": 0.13, "isotope": "181Ta", "quadrupole_coupling_size_MHz": 2900, "highest_NQR_line_MHz": 620}, "Ir": {"Vzz_1e21_V_per_m2": -12.9, "asymmetry": 0.67, "Vzz_axis": "at right angles to c (towards a neighbouring Ir)", "isotope": "191Ir", "quadrupole_coupling_size_MHz": 254, "highest_NQR_line_MHz": 136}, "In": {"Vzz_1e21_V_per_m2": 0.28, "asymmetry": 0.0, "isotope": "115In", "quadrupole_coupling_size_MHz": 5.18, "highest_NQR_line_MHz": 0.864}}}, "structure": {"cell": {"a": 7.726, "c": 2.925}, "sites": [["Ta", "4g", 0.1611, 0.6611, 0], ["Ir", "4h", 0.369, 0.869, 0.5], ["In", "2b", 0, 0, 0.5]], "relaxed_in": "r²SCAN", "starting_structure": "a calculated one from the Alexandria database"}, "ground_state": {"method": "r²SCAN", "program": "dft", "energy_above_hull_meV_per_atom": 46, "magnetic_order": "none"}, "notes_on_the_results": {"notes": ["By Löwdin's projections in the DFT code, Ir's d orbitals hold 7.92 electrons, and dxy + dx²−y² − (dxz + dyz)/2 − dz² is −0.03, with z along the axis of Vzz. These counts move charge from anions to cations, so they compare only between sites with like neighbours, and to about 0.03 electron. A positive imbalance makes Vzz more positive, but uneven p orbitals, which aren't counted, often outweigh it.", "The gradient at Ir is less sure than the known error says.", "At Ta and In, a coarser mesh of k-points may change the gradient by up to a quarter, or by 0.04 × 10²¹ V/m² where it is small."]}, "run_times": {"this_property": ["r²SCAN single point with electric field gradients (10 atoms, 2,268 k-points): 2.8 min on 4 vCPUs (Intel Xeon).", "r²SCAN single point with electric field gradients on a coarser k-mesh as a check (10 atoms, 1,078 k-points): 31 s on 4 vCPUs (Intel Xeon).", "r²SCAN single point (10 atoms, 500 k-points): 15 s on 4 vCPUs (AMD EPYC).", "Together these used 14 vCPU-minutes."]}}